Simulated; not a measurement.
{"material": "amorphous Zn₆₈Ge₁₉In₁₃ oxide", "nominal_atomic_percent": {"Ge": 8.43, "In": 5.76, "O": 55.65, "Zn": 30.16}, "how_its_cells_were_made": "The learned potential PET-MAD-S 1.6 cooled 6 melts of about 102 atoms (starting temperature 3000 to 3700 K) at 67 to 82 K/ps, with its pressure corrected to DFT's, to 45% of their starting temperature, and then to 300 K in a few ps. VASP, in r²SCAN+rVV10 without spin, then relaxed each glass's atoms and volume at 0 K. Springs kept the hot anions from pairing. So fast a quench leaves more disorder than a real glass has, and the composition may really crystallise or unmix.", "cell": "Number 4 of 6. One cell's values scatter about the glass's.", "atoms_in_the_cell": {"Ge": 9, "In": 6, "O": 58, "Zn": 31}, "structure": {"method": "A learned potential's quench, last relaxed in r²SCAN+rVV10 by our DFT code.", "cubic_cell_side_angstrom": 10.877, "positions_angstrom": {"Ge": [[1.62, 6.83, 9.61], [0.19, 2.55, 3.75], [9.94, 2.03, 8.52], [2.06, 8.97, 6.28], [6.96, 2.8, 0.65], [3.11, 2.88, 0.2], [6.47, 5.66, 7.48], [4.54, 3.19, 8.27], [0.27, 9.4, 0.01]], "In": [[8.84, 0.48, 5.53], [8.78, 8.66, 2.51], [4.9, 10.61, 7.22], [6.49, 5.62, 1.71], [1.2, 8.45, 2.99], [1.58, 4.13, 8.48]], "O": [[8.21, 2.24, 1.85], [3.78, 4.88, 8.44], [6.32, 6.65, 8.89], [1.68, 2.56, 10.13], [3.49, 1.38, 1.08], [0.47, 1.83, 2.14], [7.17, 9.3, 9.56], [5.26, 8.66, 3.64], [1.83, 5.28, 10.44], [3.86, 2.07, 4.45], [9.38, 6.47, 9.23], [2.56, 10.14, 2.9], [8.03, 5.6, 6.7], [0.4, 4.29, 3.41], [7.78, 9.98, 1.26], [1.23, 1.78, 4.9], [4.67, 9.65, 0.59], [2.86, 2.58, 7.69], [10.16, 4.35, 0.88], [2.91, 3.9, 1.63], [3.86, 0.0, 9.03], [8.92, 10.51, 3.7], [5.79, 3.48, 1.79], [0.79, 9.11, 5.02], [4.54, 2.92, 10.05], [6.68, 3.07, 5.02], [10.32, 7.27, 2.82], [10.33, 3.75, 8.53], [5.26, 5.81, 6.21], [5.31, 1.8, 7.38], [3.01, 7.56, 5.87], [9.85, 9.68, 9.8], [1.68, 10.43, 10.61], [9.48, 2.34, 4.49], [1.08, 6.19, 8.07], [0.36, 0.96, 8.02], [2.08, 4.67, 6.04], [7.61, 7.31, 1.04], [6.23, 3.97, 8.06], [2.31, 6.69, 3.26], [8.1, 8.0, 4.49], [0.82, 7.74, 0.0], [5.67, 0.73, 2.88], [5.83, 8.81, 6.87], [6.73, 0.13, 5.71], [10.34, 6.41, 5.6], [6.66, 1.34, 10.61], [9.35, 1.61, 10.12], [8.04, 5.13, 3.22], [1.38, 9.03, 7.86], [3.13, 10.39, 6.05], [9.16, 9.59, 6.78], [4.81, 6.34, 0.72], [3.21, 7.55, 9.37], [10.84, 9.69, 1.71], [5.0, 5.68, 3.39], [8.68, 1.67, 7.32], [7.5, 4.33, 10.88]], "Zn": [[9.97, 6.08, 7.47], [1.73, 0.44, 1.56], [8.42, 6.11, 4.88], [7.56, 0.47, 2.59], [4.54, 10.01, 2.53], [4.46, 2.34, 2.6], [7.49, 9.16, 7.7], [7.94, 7.47, 9.88], [8.01, 3.22, 3.59], [5.62, 4.59, 4.73], [6.33, 8.77, 0.59], [4.93, 0.57, 10.65], [3.32, 9.3, 10.09], [7.07, 2.62, 6.93], [1.12, 4.55, 1.26], [3.53, 5.78, 2.02], [1.09, 5.69, 4.72], [2.66, 2.92, 5.7], [9.87, 8.33, 5.39], [4.61, 6.19, 9.75], [4.14, 7.28, 4.27], [2.59, 0.45, 4.43], [3.33, 5.96, 6.85], [10.6, 9.95, 8.02], [2.12, 0.93, 8.87], [5.65, 1.36, 4.76], [9.24, 4.8, 10.1], [9.79, 5.49, 2.42], [9.98, 2.37, 0.9], [6.51, 9.04, 5.02], [8.19, 10.8, 10.39]]}}, "density": {"method": "The volume that VASP's r²SCAN+rVV10 gave after the learned potential's quench.", "known_error": "It was 4% from the measured density (root mean square) in 45 oxide glasses and dense films.", "g_per_cm3": 5.54}, "thermal_conductivity": {"method": "Calculated by the harmonic theory of Allen and Feldman, in r²SCAN+rVV10 without spin, by our plane-wave PAW DFT code. That relaxed the cell's atoms again at its volume, to 0.003 eV/Å, and found its force constants by perturbation theory, at 500 eV and Γ. They were interpolated to 4×4×4 wavevectors, with the long-ranged forces of the Born charges. A mode's diffusivity sums its couplings to the others by the heat flux, and we gave that sum's delta function a Gaussian's standard deviation of 0.94 meV, which is four spacings of the lower half of the modes. The modes have Bose–Einstein statistics, and the structure is frozen at every temperature. Anharmonicity, the long free paths of sound waves, any electrons' heat and a film's interfaces are left out.", "known_error": "It usually reads low, and it failed its check on films. For about 55 bulk oxide glasses at room temperature, it gave a median 0.8 of the measured value, and 0.65 to 1.1 for eight in ten. About a quarter of those were measured as diffusivities, which we multiplied by our own heat capacities. For 19 oxide and nitride films the median was 0.8 too, but that range was 0.5 to 1.6, and it predicted the changes between one laboratory's films no better than assuming none. In–Zn and In–Ga–Zn oxides read 0.45 to 0.75, and no oxide of Hf or Zr could be checked. Other temperatures are nearly unchecked, and the cold values can be much lower still, as Si₃N₄'s was at 100 K.", "at_300_k_w_per_m_k": 0.694, "along_x_y_and_z_at_300_k_w_per_m_k": [0.721, 0.686, 0.675], "by_temperature_w_per_m_k": {"100 K": 0.433, "150 K": 0.543, "200 K": 0.614, "250 K": 0.662, "300 K": 0.694, "400 K": 0.734, "500 K": 0.755, "600 K": 0.767}}, "dielectric_response": {"method": "Perturbation theory in r²SCAN+rVV10 by our DFT code, on a shifted 2×2×2 mesh, with the ions' part from the harmonic modes at Γ. One soft mode can dominate that part in a cell.", "known_error": "These weren't themselves checked against measurements. In 356 oxide cells both constants were a median 2% above those of a method in VASP, whose static constant erred by about 25% against measured oxides. That one was 1.6 to 1.8 times too high for five of nine films with much La or Zr, and only 0.4 to 0.6 of the four highest measured constants, those of Nb₂O₅, SrTa₂O₆, LaLuO₃ and a bismuth borate.", "electronic_dielectric_constant": 3.98, "static_dielectric_constant": 11.6, "mean_born_charges_e": {"Ge": 3.31, "In": 3.2, "O": -1.97, "Zn": 2.11}}, "run_times": ["r²SCAN+rVV10 relaxation, perturbation theory with a field and Allen–Feldman sums in our DFT code (104 atoms): 804 s on 16 vCPUs (AMD EPYC)."]}